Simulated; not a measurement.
{"formula": "CaCuAl4", "space_group": "Cmcm", "property": "plasma frequency and Fermi velocity", "method": {"name": "r²SCAN", "program": "The DFT code and BoltzTraP2 26.3.1", "known_error": "In our tests on 28 metals, its plasma frequencies missed the measured ones by 13% in the median and were mostly too high, most of all in the magnets Fe and FeSn, at 1.7 and 2.6 times the measured."}, "notes": ["BoltzTraP2 interpolated the bands from 1224 irreducible k-points. The sums over the Fermi surface are at 300 K, without spin–orbit coupling. The plasma frequency is Drude's, unscreened. All electrons are taken to have one mean free path λ, which isn't calculated. Correlations that make electrons heavier are left out."], "values": {"plasma_frequency_eV": 4.68, "rms_fermi_velocity_1e5_m_per_s": 7.65, "resistivity_times_mean_free_path_1e-16_ohm_m2": 18.6, "lowest_plasma_frequency_eV": 3.6, "highest_plasma_frequency_eV": 5.61, "resistivity_times_mean_free_path_along_best_axis_1e-16_ohm_m2": 13.7, "resistivity_times_mean_free_path_along_worst_axis_1e-16_ohm_m2": 28.5}, "structure": {"cell": {"a": 4.09, "b": 15.437, "c": 6.793}, "sites": [["Ca", "4c", 0, 0.3801, 0.25], ["Cu", "4c", 0, 0.7289, 0.25], ["Al", "4a", 0, 0, 0], ["Al", "4c", 0, 0.5734, 0.25], ["Al", "8f", 0, 0.1849, 0.0557]], "relaxed_in": "r²SCAN", "starting_structure": "a calculated one from the Alexandria database"}, "ground_state": {"method": "r²SCAN", "program": "dft", "energy_above_hull_meV_per_atom": 24, "magnetic_order": "none"}, "notes_on_the_results": {"notes": ["The plasma frequency is 5.61 eV along a, 4.61 along c and 3.60 along b, with a root mean square of 4.68. On their own k-mesh, these sums have 0.26 states per eV and atom at the Fermi level.", "The resistivity times λ is 13.7 × 10⁻¹⁶ Ω m² along a, 18.7 along c and 28.5 along b, with a harmonic mean of 18.6."]}, "run_times": {"this_property": ["r²SCAN single point with band energies, 7 runs (12 atoms, 240 k-points): from 8 s (bands at 80 k-points) to 23 s (bands at 1,224 k-points) on 16 vCPUs (AMD EPYC), summing to 83 s.", "BoltzTraP2, band interpolation and Boltzmann transport, 4 runs (12 atoms, 7 bands): from 6 s (80 irreducible k-points) to 10 s (1,224 irreducible k-points) on 4 vCPUs (AMD EPYC), summing to 33 s.", "Together these used 24 vCPU-minutes."]}}